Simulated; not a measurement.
{"formula": "Sr3Ga3SbSi2O14", "space_group": "P321", "property": "point defect", "of": {"defect": "N on O's site", "site": ["O", "6g", 0.094, 0.2223, 0.7711]}, "method": {"name": "HSE06 supercell at one k-point, with the atoms held where r²SCAN left them after a search in PBEsol, and corrected for its size", "program": "VASP 6.6.1, with our DFT code for the band gap and the permittivities, and pydefect 0.10.1 for the correction"}, "notes": ["Only the nearest neighbours are listed, so longer bonds may be left out.", "The remaining notes are on the crystal's structure and ground state.", "The gap in r²SCAN is typically 20 to 30% too narrow, by our tests."], "caution": "Some of these results are doubtful; see the notes after them.", "values": {"host_band_gap_eV": 5.51, "stable_charges": null, "transition_levels": [{"charges": "+3/+2", "above_valence_band_eV": 0.32, "below_conduction_band_eV": 5.19}, {"charges": "+2/0", "above_valence_band_eV": null, "below_conduction_band_eV": null}, {"charges": "0/-1", "above_valence_band_eV": 2.7, "below_conduction_band_eV": 2.81}]}, "structure": {"cell": {"a": 8.286, "c": 5.091}, "sites": [["Sr", "3e", 0.4324, 0, 0], ["Ga", "3f", 0.7493, 0, 0.5], ["Sb", "1a", 0, 0, 0], ["Si", "2d", "1/3", "2/3", 0.4674], ["O", "2d", "1/3", "2/3", 0.7812], ["O", "6g", 0.094, 0.2223, 0.7711], ["O", "6g", 0.1681, 0.6952, 0.3348]], "relaxed_in": "r²SCAN", "starting_structure": "a calculated one from the Materials Cloud three-dimensional crystals database, as copied in the data set Massive Atomic Diversity"}, "ground_state": {"method": "r²SCAN", "program": "our DFT code", "energy_above_hull_meV_per_atom": 0, "magnetic_order": "none"}, "notes_on_the_results": {"notes": ["Charges from +3 to −1 were calculated, in a supercell of 69 atoms whose images lie 9.7 Å apart. There, at one mean-value k-point, away from Γ, VASP relaxed 18 defect structures with PBEsol, and then, with r²SCAN, the best at each charge that the defect held. A relaxation stops, often at its first step in the second functional, once it is predicted to gain under 4 meV more in the first or 8 meV in the second, and that gain is counted. One that runs out of steps may have up to 50 meV left. The size correction (after Kumagai and Oba) uses a static permittivity of 10.7 to 16.2 by axis. Of three sites it is on the one that is lowest at a charge of −1, by 0.45 and 1.26 eV in PBEsol. Its other charges were started only there, and on another site its levels may differ.", "VASP then ran HSE06 on five of the defect's structures and on the perfect cell, with the atoms held. Those are the states that were stable in r²SCAN or might become so, and the hybrid hasn't tested any other charge. The valence-band top is the perfect cell's highest level, moved by r²SCAN's step from its k-point to the true top, and the gap of 5.5 eV is HSE06's by our DFT code. These values leave out spin–orbit coupling, which hardly changes the ground state's gap.", "The study in r²SCAN has these doubts. The closed shell at a charge of +1 came out unstable beside a stable open one, from whose structure it wasn't started. So a lower form or spin of it may have been missed, and its energy and levels aren't settled. The hybrid ran only on its structures, so a level beside a charge of +1 isn't settled here either.", "As the Fermi level rises through the gap, the defect's charge seems to go from +3 to +2, then 0, then −1. (+3/+2) lies 0.32 eV above the valence-band top and 5.19 eV below the conduction-band bottom. (+2/0) isn't settled, and came out 1.64 eV above the valence-band top and 3.88 eV below the conduction-band bottom. It takes more than one electron at once (negative U), and there the charge +1 lies 0.40 eV higher. (0/−1) lies 2.70 eV above the valence-band top and 2.81 eV below the conduction-band bottom.", "Counting from the valence-band top, the study from r²SCAN's energies, in the same gap, has (+3/+2) at 0.35 eV; (+2/0) at 1.55 eV; (0/−1) at 2.70 eV. Not all of that study's levels are settled.", "At a charge of −1, it has 2 Ga at 1.84 to 2.16 Å, 1 Sb at 2.01 Å and 1 Sr at 2.59 Å, where O had 1 Ga at 1.83 Å, 1 Sb at 1.98 Å and 1 Sr at 2.52 Å, and lies 0.4 Å off the site. At a charge of 0, with one unpaired electron and 81% of the atoms' spin on one N, it has 1 Ga at 1.87 Å, 1 Sb at 2.04 Å and 1 Sr at 2.56 Å, where O had 1 Ga at 1.83 Å, 1 Sb at 1.98 Å and 1 Sr at 2.52 Å. At a charge of +2, with one unpaired electron and 75% of the atoms' spin on one N, it has 1 O at 1.40 Å, 1 Ga at 1.94 Å and 1 Sr at 2.71 Å, where O had 1 Ga at 1.83 Å, 1 Sb at 1.98 Å and 1 Sr at 2.52 Å (of which 1 Sb is now 2.54 Å away), and lies 0.7 Å off the site, and one O atom has moved 1.2 Å towards the defect's site. At a charge of +3, it has 1 O at 1.27 Å, 1 Ga at 2.02 Å and 1 Sr at 2.70 Å, where O had 1 Ga at 1.83 Å, 1 Sb at 1.98 Å and 1 Sr at 2.52 Å (of which 1 Sb is now 2.85 Å away), and lies 0.8 Å off the site, and one O atom has moved 1.2 Å towards the defect's site.", "At a charge of +3, HSE06 leaves a force of 1.6 eV/Å, net of any in the perfect cell, on an atom, so that state might gain up to some tenths of an eV by relaxing.", "In the study in r²SCAN, the last hole at a charge of +3 is bound hardly more deeply, if at all, than one that traps itself in the perfect crystal, which gains 1.07 eV with its self-interaction avoided. So it may belong or pass to the host, and that charge may not be stable. HSE06 often makes so wide a gap too narrow, by a few tenths of an eV or, in the widest, by over 2 eV, so levels may lie further from one edge or both than is given, and one just inside the true gap may be missed."], "on_the_method": {"known_error": "Only two deep acceptors' levels were checked, which were 0.06 and 0.13 eV deeper than measured."}}, "run_times": {"this_property": ["Our DFT code, r²SCAN single point (23 atoms, 36 k-points): 17 s on 4 vCPUs (AMD EPYC).", "Our DFT code, HSE06 single point with band energies (23 atoms, 36 k-points, bands at 2 k-points): 90 s on 16 vCPUs (AMD EPYC).", "Our DFT code, r²SCAN single point with band energies (23 atoms, 72 k-points, bands at 4 k-points): 17 s on 4 vCPUs (AMD EPYC).", "Our DFT code, r²SCAN DFPT Γ-point phonons, permittivity and Born charges with their ground state (23 atoms, 36 k-points, further k-points of its own for the field's response): 61 s on 16 vCPUs (AMD EPYC).", "pydefect, finite-size charge corrections, 23 runs: 2 to 3 s each on 4 vCPUs, summing to 50 s.", "Its runs, timed or not, include those on the perfect crystal, and the semilocal search for the defect's structures."]}}